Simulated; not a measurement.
{"formula": "BaZnO2", "space_group": "Pna2_1", "property": "relaxed structure and formation energy", "method": {"name": "r²SCAN", "program": "dft", "known_error": "On oxides and halides in our tests, it missed measured formation enthalpies by 0.07 eV per atom and volumes by 1% on average. Its competing phases and elements may have used any of our builds. Put on one zero, their energies agreed within 0.13 meV per atom in nine of ten, but about one magnetic run in fifty ended in another state."}, "notes": ["A learned potential took the relaxation's first steps, and DFT finished it. No distortion of lower symmetry was looked for, except any that an order of spins or orbitals brings, so the crystal may be unstable against one.", "The hull is built from a list of measured and predicted phases of these elements, in the same method. Most of those were relaxed by a learned potential and then loosely by DFT, which in a few left the potential's cell as it was.", "A label such as O1 counts that element's sites, in the structure's order.", "The formation energy is relative to bcc Ba, hcp Zn and O₂ molecules.", "The gap in r²SCAN is typically 20 to 30% too narrow, by our tests."], "values": {"formation_energy_eV_per_atom": -2.184, "energy_above_hull_meV_per_atom": 79, "cohesive_energy_eV_per_atom": 4.48, "band_gap_eV": 2.72, "gap_is_direct": false, "least_direct_gap_eV": 2.76, "density_g_per_cm3": 5.71, "volume_Å3_per_atom": 17.05, "magnetic_order": "none", "dimensions_of_bonding": 3, "is_polar": true, "nearest_neighbours_Å": {"Zn–O": 1.97, "Ba–O": 2.52}, "neighbours": {"Ba": "6 O (4 at 2.52 to 2.63 and 2 at 3.28 Å) and 1 Zn at 3.29 Å [1 more O at 3.67 Å]", "Zn": "4 O (2 at 1.97 and 2 at 1.99 Å) [ZnO₄ tetrahedron, angles 99 to 120°]", "O1": "2 Zn at 1.97 Å (136° apart) and 3 Ba (1 at 2.52, 1 at 2.62 and 1 at 3.28 Å)", "O2": "2 Zn at 1.99 Å (130° apart) and 3 Ba (1 at 2.59, 1 at 2.63 and 1 at 3.28 Å)"}, "shortest_distances_of_other_pairs_Å": {"Zn–Zn": 3.61, "Ba–Ba": 3.77}, "lowest_mixture_of_other_formulas": [{"formula": "Ba2ZnO3", "space_group": "C2/c", "share_of_atoms": 0.75, "formation_energy_eV_per_atom": -2.456, "structure_is_from": "the Materials Project"}, {"formula": "ZnO", "space_group": "P6_3mc", "share_of_atoms": 0.25, "formation_energy_eV_per_atom": -1.636, "structure_is_from": "the Materials Project"}], "energy_above_that_mixture_meV_per_atom": 67}, "measured": ["Measured on BaZnO2 (P3121): volume 16.84 Å³/atom (diffraction).", "Measured on BaZnO2 (P3121): volume 17.00 Å³/atom (diffraction)."], "structure": {"cell": {"a": 6.34, "b": 7.34, "c": 5.863}, "sites": [["Ba", "4a", 0.1419, 0.1114, 0], ["Zn", "4a", 0.0762, 0.633, 0.0057], ["O", "4a", 0.0027, 0.4168, 0.8245], ["O", "4a", 0.1166, 0.1587, 0.4446]], "relaxed_in": "r²SCAN", "before_relaxation": {"source": "a calculated one from the Alexandria database", "space_group": "Pna2_1", "cell": {"a": 6.454, "b": 7.489, "c": 5.933}, "sites": [["Ba", "4a", 0.1392, 0.1115, 0], ["Zn", "4a", 0.0739, 0.6324, 0.0065], ["O", "4a", 0.0005, 0.4141, 0.8296], ["O", "4a", 0.117, 0.1578, 0.4446]]}}, "notes_on_the_results": {"notes": ["Through its 6 O, Ba shares edges with 2 Ba and 4 Zn, and corners with 8 Ba (Ba–O–Ba 94 to 165°) and 4 Zn. Through its 4 O, Zn shares edges with 4 Ba, and corners with 4 Ba and 4 Zn (Zn–O–Zn 130 to 136°).", "The crystal lies 79 meV per atom above another structure of this formula, a measured one (COD 1540010) in space group P3_121. That structure has a formation energy of −2.263 eV per atom and 16.8 Å³ per atom, and is listed with 12 atoms in its primitive cell. On its own mesh of k-points, that structure's gap is 2.9 eV in r²SCAN.", "No moments survive from a start with parallel spins.", "The band gap is indirect, from a point near k = (0.25, 0.5, 0.15) to Γ. The least direct gap lies at Γ. Here k is in the reciprocal axes of the conventional cell."]}, "run_times": {"relaxation_and_ground_state": ["The learned potential PET-MAD, first guess at the structure, which DFT may not use (16 atoms): 16 s on 4 vCPUs (AMD EPYC).", "r²SCAN single point, 2 runs (16 atoms): 25 s (36 k-points, spin-polarised) and 30 s (150 k-points) on 4 vCPUs (AMD EPYC).", "r²SCAN relaxation (16 atoms, 36 k-points, 5 steps): 28 s on 4 vCPUs (AMD EPYC).", "r²SCAN single point with band energies (16 atoms, 36 k-points, bands at 73 k-points): 14 s on 16 vCPUs (AMD EPYC).", "r²SCAN single point with band energies, 2 runs (16 atoms, 36 k-points): 19 s (bands at 14 k-points) and 21 s (bands at 10 k-points) on 4 vCPUs (AMD EPYC).", "Together these used 13 vCPU-minutes."]}}